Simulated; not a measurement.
{"formula": "Ca2AuGe", "space_group": "P4/mmm", "property": "orbital make-up of the electronic states", "method": {"name": "r²SCAN, with Löwdin's projections of the states", "program": "our DFT code", "known_error": "In our tests on 61 crystals, our DFT code and VASP agreed within 0.05 eV on a centre and 1 point on a share nine times in ten, but another choice of orbitals often changes a share by 10 to 60% of itself, and typically moves a centre by 0.1 eV, or by 0.3 for an early metal's d and 0.7 for a metal's p."}, "notes": ["Our DFT code projects the states on free atoms' orbitals, made orthogonal by Löwdin's method, and our own script averages over energy, so counts and shares are approximate.", "A shell's centre is the mean energy of the middle 80% of its filled states, over all its element's atoms, and its marks are the means around their 10% and 90% points. Its count includes its share of the bonds, so a formally empty shell has one too.", "Energies are from the Fermi level, and states are counted down to −12 eV, or −17 for Ge 4s and Ge 4p. A shell may have gaps between its marks, so its centre is a mean and needn't be a level. Weight in a distant band can pull a mark far out, and the centre too.", "Densities of states are of both spins, and are converged to about 5%, except beside narrow peaks and in dips. Those at the Fermi level are averaged over about 0.1 eV, so beside a steep edge they take in its tail.", "The rest of the states lies in shells that aren't named, such as most elements' outer s, or in no orbital, as between the atoms. Most metals' empty p shells aren't projected on, so their neighbours' counts and shares take in part of that weight.", "The empty d shell of Ca is projected on for the shares, and not for the counts.", "The d shell of Ca is wide enough to take in part of the neighbours' states, so its weight at the Fermi level can be too high.", "These states are calculated without spin–orbit coupling, which would split Au 5d."], "structure": {"cell": {"a": 5.224, "c": 3.452}, "sites": [["Ca", "2e", 0, 0.5, 0.5], ["Au", "1a", 0, 0, 0], ["Ge", "1c", 0.5, 0.5, 0]], "relaxed_in": "r²SCAN", "starting_structure": "a calculated one from the Alexandria database"}, "values": {"filled_shells": {"Au 5d": {"electrons_per_atom": 9.8, "centre_eV": -4.43, "lower_mark_eV": -4.8, "upper_mark_eV": -4.0}, "Ge 4s": {"electrons_per_atom": 1.8, "centre_eV": -7.95, "lower_mark_eV": -8.8, "upper_mark_eV": -5.0}, "Ge 4p": {"electrons_per_atom": 3.8, "centre_eV": -1.57, "lower_mark_eV": -3.8, "upper_mark_eV": -0.5}}, "states_at_the_fermi_level_per_eV_per_atom": 0.37, "mean_states_per_eV_per_atom_in_ranges_from_the_fermi_level": {"−1.5 to 0 eV": 0.53, "−0.3 to 0 eV": 0.35, "0 to 0.3 eV": 0.29, "0 to 1.5 eV": 0.36}, "shares_at_the_fermi_level_percent": {"Ge 4p": 46, "Ca 3d": 30, "Au 5d": 4, "Ge 4s": 2, "the rest": 18}, "states_at_the_fermi_level_per_eV_per_atom_of_its_element": {"Ca 3d": 0.23, "Au 5d": 0.055, "Ge 4s": 0.031, "Ge 4p": 0.68}}, "ground_state": {"method": "r²SCAN", "program": "our DFT code", "energy_above_hull_meV_per_atom": 78, "magnetic_order": "none"}, "notes_on_the_results": {"notes": ["Within 1.5 eV of the Fermi level the density of states, per eV and atom and averaged over about 0.1 eV, is highest (0.69) at −1.45 eV. It stays above half of that from −1.93 to −0.38 eV, which reaches beyond those 1.5 eV. Within 1.5 eV of the Fermi level it is lowest (0.24) at +0.25 eV."]}, "run_times": {"this_property": ["Our DFT code, r²SCAN single point with density of states, 2 runs (4 atoms, 490 k-points, 3,211-point k-mesh for the density of states): 31 s each on 4 vCPUs (Intel Xeon).", "Of these, the runs added for the analysis of the shells (methods run: r²SCAN) used 2.1 vCPU-minutes.", "Of these, the runs added for the analysis of the Fermi level (methods run: r²SCAN) used 2.1 vCPU-minutes.", "A calculation may also rest on runs that weren't added for it."]}}